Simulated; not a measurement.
{"formula": "Ni6Pt5Ge", "space_group": "Immm", "property": "Bader charges", "method": {"name": "r²SCAN, with Bader's analysis of the density", "program": "our DFT code", "known_error": "In our tests on over 100 crystals, our DFT code's and VASP's mean charges of an element differed by 0.01 e in the median, and by about 0.3 e at most, in perchlorates, where our DFT code's match a calculation with all the electrons."}, "notes": ["Sites are numbered by element in the order of the structure's list, and are given only where an element's atoms differ by 0.05 e or more.", "A Bader charge is not an oxidation state: in a salt it's usually smaller, and in an alloy it also counts how the atoms share the space.", "Our own script averages the atoms' charges, and gives any maximum of the density on a bond between two like atoms of a non-metal or metalloid to those atoms.", "Electrons between the atoms, as in an electride, count as an atom's unless the density has a maximum there.", "The values leave out spin–orbit coupling.", "The remaining notes are on the crystal's structure and ground state.", "r²SCAN can give a metal moments that are too large, or that the real one lacks, and can choose the wrong order."], "structure": {"cell": {"a": 3.772, "b": 7.339, "c": 11.24}, "sites": [["Ni", "4g", 0, 0.243, 0], ["Ni", "8l", 0, 0.2509, 0.3336], ["Pt", "2b", 0, 0.5, 0.5], ["Pt", "4i", 0, 0, 0.1696], ["Pt", "4j", 0.5, 0, 0.3433], ["Ge", "2c", 0.5, 0.5, 0]], "relaxed_in": "r²SCAN", "starting_structure": "a calculated one from the Alexandria database"}, "values": {"mean_charges_e": {"Ni": 0.34, "Pt": -0.5, "Ge": 0.46}, "charges_of_unlike_sites_e": {"Pt1": -0.41, "Pt2": -0.44, "Pt3": -0.6}, "mean_basin_volumes_Å3": {"Ni": 10.1, "Pt": 16.5, "Ge": 12.4}}, "ground_state": {"method": "r²SCAN", "program": "our DFT code", "energy_above_hull_meV_per_atom": 37, "magnetic_order": "ferromagnetic"}, "run_times": {"this_property": ["Our DFT code, r²SCAN single point with Bader charges (12 atoms, 675 k-points, spin-polarised): 84 s on 16 vCPUs (AMD EPYC)."]}}